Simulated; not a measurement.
{"formula": "Sr3Th2HfP6", "space_group": "C2/m", "property": "spin–orbit splittings at the band edges", "method": {"name": "r²SCAN with spin–orbit coupling", "program": "dft", "known_error": "In our tests on 11 semiconductors with no atom heavier than tellurium, r²SCAN's split-off energies were typically 5% under the measured ones (in Carrier and Wei, arXiv:cond-mat/0403409), while its gaps are usually too narrow, and its spin splittings have had only one test against measurement (Sakano et al., arXiv:1205.3005)."}, "notes": ["The bands, and so the gap, were made self-consistent with spin–orbit coupling, with no atom moved.", "The crystal has an inversion, which with time reversal keeps every level twofold, so no band's spins are split.", "Coordinates of k are in the reciprocal axes of the conventional cell."], "caution": "The crystal's structure or ground state is in some doubt; see the notes after the results.", "structure": {"cell": {"a": 7.172, "b": 12.425, "c": 7.361, "beta": 109.02}, "sites": [["Sr", "2a", 0, 0, 0], ["Sr", "4g", 0, 0.3313, 0], ["Th", "4h", 0, 0.1663, 0.5], ["Hf", "2d", 0, 0.5, 0.5], ["P", "4i", 0.258, 0, 0.7191], ["P", "8j", 0.2308, 0.3421, 0.719]], "relaxed_in": "r²SCAN+rVV10", "starting_structure": "a calculated one from the Alexandria database"}, "values": {"r²SCAN_gap_without_the_coupling_eV": 0.38, "r²SCAN_gap_with_the_coupling_eV": 0.33, "valence_top_at": "Γ", "conduction_bottom_at": "zone-boundary point k = (0, 1, 0)", "valence_spin_splitting_meV": 0, "valence_spin_splitting_coefficient_α_eV_Å": 0, "conduction_spin_splitting_meV": 0, "conduction_spin_splitting_coefficient_α_eV_Å": 0}, "ground_state": {"method": "r²SCAN+rVV10", "program": "dft", "energy_above_hull_meV_per_atom": 30, "magnetic_order": "none"}, "notes_on_the_results": {"notes": ["Without the coupling, the valence edge at Γ has three levels within 227 meV. With it, the second pair of levels there lies 99 meV lower than the first, and the third 277 meV lower. The closest fit to one threefold level has a split-off energy of 124 meV. That doesn't count as a value, since the fit misses one of the levels by 24 meV.", "Without the coupling, the conduction edge isn't a threefold level that lies clear of the other bands, so it gets no split-off energy.", "The remaining notes are on the crystal's structure and ground state.", "In r²SCAN+rVV10, a gap as narrow as this crystal's is often half the real one, or less."]}, "run_times": {"this_property": ["r²SCAN single point, 2 runs (12 atoms): 8 s (40 k-points) and 13 s (135 k-points) on 4 vCPUs.", "r²SCAN single point with band energies (12 atoms, 80 k-points, bands at 151 k-points): 20 s on 16 vCPUs (Intel Xeon).", "r²SCAN single point with band energies, 3 runs (12 atoms, 80 k-points): from 15 s to 28 s (both of those: bands at 17 k-points) on 4 vCPUs, summing to 63 s.", "r²SCAN+SOC single point with band energies (12 atoms, 60 k-points, with a search for the band edges over many further k-points): 30 s on 16 vCPUs (Intel Xeon).", "Together these used 19 vCPU-minutes."]}}